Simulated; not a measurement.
{"formula": "CoSn2O5", "space_group": "Cmcm", "property": "effective masses", "method": {"name": "r²SCAN+U without spin–orbit coupling or phonons, as the bare bands' conductivity masses, averaged over each edge's carriers at 300 K", "program": "The DFT code and BoltzTraP2 26.3.1"}, "notes": ["A carrier's mass is the harmonic mean over directions.", "The distance to the next band is the least at one k-point, among the states within 0.1 eV of the edge.", "The masses are averaged over magnetic domains.", "The moments are held in their order, which a real crystal may have lost at 300 K. Another order, even of nearly the same energy, can halve or double a heavy mass.", "These masses can depend strongly on the U, and with the same U two codes differed by a quarter in one of our tests. Real carriers in such a crystal may hop as small polarons, which are left out.", "The remaining notes are on the crystal's structure and ground state.", "In our tests on oxides, the gap in r²SCAN with a U missed measured ones by 0.5 eV on average, and was about as often too wide as too narrow.", "r²SCAN+U can choose the wrong magnetic order, or give one to a crystal that really has none."], "caution": "Some of these results are doubtful; see the notes after them.", "structure": {"cell": {"a": 3.937, "b": 10.351, "c": 10.255}, "sites": [["Co", "4c", 0, 0.1862, 0.25], ["Sn", "8f", 0, 0.1363, 0.5668], ["O", "4c", 0, 0.777, 0.25], ["O", "8f", 0, 0.0515, 0.1137], ["O", "8f", 0, 0.3059, 0.0628]], "relaxed_in": "r²SCAN+U (U = 2.3 eV on Co)", "starting_structure": "a calculated one from the Open Quantum Materials Database"}, "values": {"electron_mass_mₑ": 0.29, "electron_masses_by_direction_mₑ": {"along c": 0.28, "along a": 0.29, "along b": 0.31}, "electron_density_of_states_mass_mₑ": 0.29, "effective_density_of_conduction_states_at_300_K_per_cm3": 3.8e+18, "distance_to_the_next_conduction_band_of_its_spin_eV": 2.02, "hole_mass_mₑ": 5.2, "hole_masses_by_direction_mₑ": {"along c": 2.5, "along b": 7.6, "along a": 23}, "hole_density_of_states_mass_mₑ": 8.8, "effective_density_of_valence_states_at_300_K_per_cm3": 6.6e+20, "distance_to_the_next_valence_band_of_its_spin_eV": 0.0}, "ground_state": {"method": "r²SCAN+U", "program": "dft", "energy_above_hull_meV_per_atom": 49, "magnetic_order": "antiferromagnetic"}, "notes_on_the_results": {"notes": ["The magnetic cell is twice as large as the crystal's primitive cell. That folds the bands, so the next band can be the same one, brought from another wavevector."], "on_the_method": {"known_error": "We have no test on magnets or on bands as narrow as its holes', whose masses depend strongly on the functional and the U, and whose real carriers often hop as small polarons."}}, "run_times": {"this_property": ["r²SCAN+U single point with band energies, 7 runs (32 atoms, 96 k-points, spin-polarised): from 28 s (bands at 1 k-point) to 2.9 min (bands at 284 k-points) on 16 vCPUs (AMD EPYC), summing to 12 min.", "BoltzTraP2, band interpolation and Boltzmann transport (32 atoms, 14 bands, 646 irreducible k-points): 22 s on 4 vCPUs (Intel Xeon).", "Together these used 3.1 vCPU-hours."]}}